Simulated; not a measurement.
{"formula": "Hf2MnRh", "space_group": "P4/mmm", "property": "relaxed structure and formation energy", "method": {"name": "r²SCAN", "program": "our DFT code", "known_error": "On alloys and other crystals with few anions or none in our tests, it missed measured formation enthalpies by 0.05 eV per atom and volumes by 1.5% on average. Its competing phases and elements may have used any of our builds. Put on one zero, their energies agreed within 0.13 meV per atom in nine of ten, but about one magnetic run in fifty ended in another state."}, "notes": ["A learned potential took the relaxation's first steps, and DFT finished it. No distortion of lower symmetry was looked for, except any that an order of spins or orbitals brings, so the crystal may be unstable against one.", "The values with spin–orbit coupling rest on a further run, with no atom moved. All the others leave it out. In our tests on six compounds, our DFT code and VASP differed by 0.01 eV per atom on average in the coupling's effect on the formation energy.", "The hull is built from a list of measured and predicted phases of these elements, in the same method. Most of those were relaxed by a learned potential and then loosely by DFT, which in a few left the potential's cell as it was.", "In our tests the cohesive energies of 22 transition metals missed by 0.4 eV per atom on average, and a compound carries its elements' errors in proportion.", "The states at the Fermi level are averaged over about 0.1 eV.", "The formation energy is relative to hcp Hf, antiferromagnetic δ-Mn (lower in r²SCAN than its usual form) and fcc Rh."], "caution": "Some of these results are doubtful; see the notes after them.", "structure": {"cell": {"a": 3.19, "c": 6.395}, "sites": [["Hf", "2g", 0, 0, 0.2378], ["Mn", "1c", 0.5, 0.5, 0], ["Rh", "1d", 0.5, 0.5, 0.5]], "relaxed_in": "r²SCAN", "before_relaxation": {"source": "a calculated one from the Open Quantum Materials Database", "space_group": "P4/mmm", "cell": {"a": 3.198, "c": 6.418}, "sites": [["Hf", "2g", 0, 0, 0.2377], ["Mn", "1c", 0.5, 0.5, 0], ["Rh", "1d", 0.5, 0.5, 0.5]]}}, "values": {"formation_energy_eV_per_atom": -0.544, "energy_above_hull_meV_per_atom": 4, "cohesive_energy_eV_per_atom": 5.89, "band_gap_eV": 0.0, "states_at_fermi_level_per_eV_per_atom": 0.21, "unenhanced_sommerfeld_coefficient_mJ_per_K2_per_mol_of_atoms": 0.48, "density_g_per_cm3": 13.14, "volume_Å3_per_atom": 16.27, "magnetic_order": "none", "formation_energy_with_spin_orbit_eV_per_atom": -0.554, "band_gap_with_spin_orbit_eV": 0.0, "states_at_fermi_level_with_spin_orbit_per_eV_per_atom": 0.2, "dimensions_of_bonding": 3, "is_polar": false, "nearest_neighbours_Å": {"Hf–Mn": 2.72, "Hf–Rh": 2.81}, "neighbours": {"Hf": "4 Mn at 2.72 Å, 4 Rh at 2.81 Å and 6 Hf (1 at 3.04, 4 at 3.19 and 1 at 3.35 Å)", "Mn": "8 Hf at 2.72 Å, 4 Mn at 3.19 Å and 2 Rh at 3.20 Å", "Rh": "8 Hf at 2.81 Å, 4 Rh at 3.19 Å and 2 Mn at 3.20 Å"}, "lowest_mixture_of_other_formulas": [{"formula": "HfMn2", "space_group": "P6_3/mmc", "share_of_atoms": 0.375, "formation_energy_eV_per_atom": -0.192, "structure_is_from": "the Materials Project"}, {"formula": "Hf2Rh", "space_group": "Fd-3m", "share_of_atoms": 0.375, "formation_energy_eV_per_atom": -0.639, "structure_is_from": "the Materials Project"}, {"formula": "HfRh", "space_group": "Cmcm", "share_of_atoms": 0.25, "formation_energy_eV_per_atom": -0.946, "structure_is_by_analogy": true}], "energy_above_that_mixture_meV_per_atom": 4}, "notes_on_the_results": {"notes": ["Learned potentials relaxed some other structures of this formula and put them higher, and DFT didn't calculate them, so one may still be lower. The nearest is in space group Fm-3m, and is estimated to lie about 35 meV per atom higher.", "The relaxed crystal is itself among the listed phases, one from OQMD.", "This is the lowest state found from 12 collinear starts. With the two compared states relaxed and with the full k-points, this state lies 194 meV per Mn below parallel spins.", "Its electrons could fill whole bands, but these overlap the next by at least 0.73 eV."]}, "run_times": {"relaxation_and_ground_state": ["The learned potential PET-OMat, first guess at the structure, which DFT may not use (4 atoms): 9 s on 4 vCPUs (AMD EPYC).", "Our DFT code, r²SCAN single point, 14 runs: from 7 s (4 atoms, 486 k-points, light settings) to 33 s (8 atoms, 256 k-points, spin-polarised, light settings) on 4 vCPUs (AMD EPYC), summing to 3.8 min.", "Our DFT code, r²SCAN single point (16 atoms, 128 k-points, spin-polarised, light settings): 26 s on 16 vCPUs (AMD EPYC).", "Our DFT code, r²SCAN relaxation, 2 runs (4 atoms): 12 s (512 k-points, 5 steps) and 20 s (486 k-points, spin-polarised, 6 steps) on 4 vCPUs (AMD EPYC).", "Our DFT code, r²SCAN relaxation, 2 runs (4 atoms): 11 s (3,150 k-points, 4 steps) and 32 s (3,072 k-points, spin-polarised, 6 steps) on 16 vCPUs (AMD EPYC).", "Our DFT code, r²SCAN single point, 3 runs (4 atoms, spin-polarised, light settings): from 18 s (432 k-points) to 22 s (512 k-points) on 4 vCPUs (AMD EPYC), summing to 59 s.", "Our DFT code, r²SCAN single point with band energies, 3 runs (4 atoms, 648 k-points): from 8 s (bands at 39 k-points) to 13 s (bands at 306 k-points) on 4 vCPUs (AMD EPYC), summing to 29 s.", "Our DFT code, r²SCAN single point with band energies (4 atoms, 648 k-points, bands at 933 k-points): 7 s on 16 vCPUs (AMD EPYC).", "Our DFT code, r²SCAN single point with density of states (4 atoms, 2,250 k-points): 27 s on 4 vCPUs (AMD EPYC).", "Our DFT code, r²SCAN+SOC single point with density of states (4 atoms, 2,250 k-points): 26 s on 16 vCPUs (AMD EPYC).", "Together these used 53 vCPU-minutes."]}}